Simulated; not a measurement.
{"property": "binding of a point defect to a dislocation", "host": "AlN", "host_structure": "wurtzite", "dislocation": "threading mixed (a+c) dislocation", "burgers_vector": "1/3⟨11-23⟩, 5.87 Å long", "line": "[0001]", "glide_plane": "{1-100}", "form": "a bonding that the learned potential proposed, split or spread over 8 Å", "defect": "interstitial Na", "series": ["Interstitials at the threading mixed (a+c) dislocation in AlN, by defect", "Interstitial Na at the dislocations of AlN, by dislocation"], "definition": "The defect's energy in the perfect crystal less that at its best place found at the core, each over the same cell without it, so that a positive value means attraction. The defect is defined by the atoms added and removed, and may take any shape. The main value has the Fermi level at the middle of each method's own gap, and on each side the charge that HSE06 makes stable there, among those found. The cores' own bands keep their filling.", "cell": "A periodic cell of 672 atoms, 10.0 Å long along the line, has two straight dislocations of opposite sign. Each lies 17 Å from the nearest other, and the cell was strained to cancel its mean stress, except along the line. One dislocation takes the defect.", "method": "Plane-wave PAW DFT in our DFT code, at 0 K, with no vibrations or spin–orbit coupling. Every run has a cutoff of 330 eV (the middle of its fade, and below the program's default for many elements) and Gaussian smearing of 0.01 eV. r²SCAN relaxed the structures, at its own lattice. The values in HSE06 and a dielectric-dependent r²SCAN hybrid (23.6% exact exchange, which is 1/ε∞ in r²SCAN) are single points on those. Each supercell's energy follows our DFT code's search for lower electronic states, magnetic ones included. The reference is a perfect supercell of 672 atoms with the same length along the line. Forces are under 0.02 eV/Å, at the k-point (¼, ¼, ¼). Charged cells have Kumagai and Oba's correction, with r²SCAN's static permittivity (a mean of 8.2), and the two cells are aligned by the potential at the atoms farthest from the cores. A charge counts only where our own test finds its carriers bound to the defect, and not spread through the cell or along a core. A carrier that only a hybrid's own relaxation would trap is missed.", "search": "At the core the learned potential PET-MAD made 96 relaxations, from unlike hollows and other places and from random leaps. At each charge of the main search another learned potential relaxed 76 starts. In 320 more in all, the interstitial had changed places with a near atom. DFT relaxed 46 structures: the lowest of those, and at other charges its own lowest and some with a bond opened. The perfect crystal was searched likewise, with 13 in DFT.", "known_errors": "This kind of calculation missed its small check against measurements. In Si, r²SCAN binds neutral O 44% and neutral B 90% more strongly than measured, and neutral Au 53% more weakly, though measurements average over sites. A weaker check of sites, mostly against images of nitride alloys, passed with 9 of 10: in eight cases in GaN, AlN and diamond (four from one experiment) r²SCAN puts the solute on the observed side of the core, as its size alone would, and in GaN it picks the dislocation that gathers more Al, but not the one that gathers more Mg. Binding energies in other hosts, and the charge levels, are unchecked. In 15 repeats, a cell with 1.8 times the atoms changed r²SCAN's binding by 0.025 eV (3%) on average, and by up to 0.08 eV (20%) for a charged dopant in GaAs. In 5, a longer line changed it by 0.016 eV (1%) on average. In 29 random cases, two searches from different seeds, one twice as wide and neither with exchanges of atoms, gave main values within 0.05 eV in 25. For a vacancy and an interstitial in SiC they differed by 0.6 and 0.7 eV (19 and 66%). In 6 cases the energy at some charge differed by over 0.1 eV, so the other charges and the levels are less sure. On 67 bindings in 14 semiconductors, r²SCAN in VASP differed by 0.024 eV (2%) on average, and at most by 0.18 eV (43%), for Cu in InP. That leaves out five in which VASP ended in another spin state, and those in which it gave no value. In 58 tests of r²SCAN, PBEsol and RPBE on small cells, these settings gave forces within 0.5% of those at 600 eV with the default cores.", "doubts": ["Some of these results are doubtful; see the notes after them."], "charge": {"at_the_core": 1, "in_the_perfect_crystal": 1}, "binding_energy_eV": {"dielectric-dependent r²SCAN hybrid": 4.13}, "charge_levels": {"about": "Transitions between the charges that count, in eV above the perfect crystal's valence edge, so with no shallow, hydrogen-like ones. HSE06 has only the charges that r²SCAN makes stable, or nearly so, in or near its gap, at the core or in the crystal. The core's are given only within the window in which the clean core stays neutral, as judged by the clean array's bands and by opening or forming a bond to trap two carriers, with like trials of one. Here it's narrowed by a deeper trap, which separate runs found by relaxing a guest's charged form without the guest.", "r²SCAN": {"crystal's_gap": 4.91, "in_the_perfect_crystal": {"+1/−1": 4.78}, "window": [0.9, 3.23], "at_the_core": {"+1/−1": 2.33}, "binding_eV_with_the_Fermi_level_at_the_window's_ends": [5.51]}, "HSE06": {"crystal's_gap": 5.59, "in_the_perfect_crystal": {"+2/+1": 0.14, "+1/−1": 5.3}, "window": [1.35, 3.78], "at_the_core": {"+1/−1": 2.91}, "binding_eV_with_the_Fermi_level_at_the_window's_ends": [5.51]}}, "structures_in_r²SCAN": {"about": "Of the main states. Atoms are given in Å from the guest, with z along the line, and at the core y normal to {1-100}. The crystal's nearest neighbours are 1.89 Å apart. An interstitial's clean site is the six nearest atoms of the clean cell. A Löwdin charge depends on its basis, and suits only a comparison of the two places.", "clean_core": {"period_ang": 4.98, "in_4.98_ang_of_line": {"rings_of_3_4_5_or_7_atoms": {"4": 2}, "atoms_without_their_four_usual_neighbours": {"Al bonded to 3 N": 2, "N bonded to 3 Al": 2}}, "shortest_and_longest_bonds_ang": {"Al–N": [1.78, 2.21]}, "least_and_greatest_bond_angle_deg": [82, 145]}, "at_the_core": {"ang_from_the_core's_middle": 3.1, "side": "away from the extra half-plane (stretched)", "clean_site's_Voronoi_volume_percent_over_the_crystal's": 7.0, "electron's_potential_energy_at_the_clean_site_over_the_far_atoms'_eV": -0.44, "nearest_atoms": "3 N + 1 Al at 2.17–2.65 Å", "host_atoms_that_moved_over_0.3_bonds": 15, "Lowdin_charge_e": 0.81, "moment_added_to_the_cell_muB": 0.0, "charge_correction_eV": 0.03, "atoms": ["Na 0.00 0.00 0.00", "N 0.17 -0.09 2.16", "N 0.47 2.13 -0.49", "N 0.75 -1.27 -1.70", "Al -0.77 -0.40 -2.51", "Al 1.55 -1.28 2.05", "Al -0.97 2.74 0.29", "Al 0.48 1.70 2.55", "Al -2.46 -1.50 1.21", "N -1.10 1.49 -2.70", "Al 2.08 2.57 0.14", "Al 1.06 -3.01 -0.92", "Al 0.38 2.47 -2.26", "N 1.25 -2.97 1.07", "Al 3.39 -0.24 -0.16"]}, "in_the_perfect_crystal": {"nearest_atoms": "6 N + 6 Al at 2.10–2.52 Å", "host_atoms_that_moved_over_0.3_bonds": 0, "Lowdin_charge_e": 0.89, "moment_added_to_the_cell_muB": 0.0, "charge_correction_eV": 0.07, "atoms": ["Na 0.00 0.00 0.00", "N 0.00 -1.83 1.03", "N -1.58 0.91 1.03", "N 1.58 0.91 1.03", "Al -1.71 0.99 -0.97", "Al 0.00 -1.98 -0.97", "Al 1.72 0.99 -0.97", "N 1.54 -0.89 -1.44", "N 0.00 1.78 -1.44", "N -1.54 -0.89 -1.44", "Al 1.62 -0.93 1.69", "Al -1.62 -0.93 1.69", "Al 0.00 1.87 1.69"]}}, "notes_on_the_results": {"doubts": ["Atoms over two bonds from the defect moved by up to 1.2 Å, so the core has shifted or been rebuilt, and the value holds for one defect in each 10 Å of line."]}, "run_times": ["r²SCAN relaxation of the host alone in the dipole's cell, with a search for lower electronic states, in our DFT code (672 atoms): 486 s on 16 vCPUs (AMD EPYC).", "a search of a defect's sites and shapes, with the learned potential PET-MAD, 2 runs (672 atoms): 356 to 1,002 s each on 16 vCPUs (AMD EPYC, Intel Xeon).", "r²SCAN relaxation of the defect in the dipole's cell, with a search for lower electronic states, in our DFT code, 46 runs (673 atoms): 24 to 307 s each on one H100.", "relaxations with a learned potential, and not DFT, 21 runs (673 atoms): 9 to 49 s each on one shared H100.", "r²SCAN relaxation of the host after the guest has left, in the dipole's cell, with a search for lower electronic states, in our DFT code, 15 runs (672 atoms): 23 to 41 s each on one H100.", "HSE06 single point of the defect in the dipole's cell, with a search for lower electronic states, in our DFT code, 4 runs (673 atoms): 40 to 47 s each on one H100.", "HSE06 single point of the host alone in the dipole's cell, with a search for lower electronic states, in our DFT code (672 atoms): 36 s on one H200.", "r²SCAN relaxation of carriers that the clean core traps, in the dipole's cell, with a search for lower electronic states, in our DFT code, 10 runs (672 atoms): 602 to 3,922 s each on 16 vCPUs (AMD EPYC, Intel Xeon).", "HSE06 single point of carriers that the clean core traps, in the dipole's cell, with a search for lower electronic states, in our DFT code, 2 runs (672 atoms): 37 to 50 s each on one H200.", "r²SCAN relaxation of the host after the guest has left, in the dipole's cell, with a search for lower electronic states, in our DFT code (672 atoms): 1,086 s on 16 vCPUs (Intel Xeon).", "HSE06 single point of carriers that the clean core traps, in the dipole's cell, with a search for lower electronic states, in our DFT code, 4 runs (672 atoms): 1,436 to 2,015 s each on 32 vCPUs (Intel Xeon).", "dielectric-dependent r²SCAN hybrid single point of the defect in the dipole's cell, with a search for lower electronic states, in our DFT code (673 atoms): 54 s on one H100.", "dielectric-dependent r²SCAN hybrid single point of the host alone in the dipole's cell, with a search for lower electronic states, in our DFT code (672 atoms): 53 s on one H200.", "r²SCAN relaxation of the host alone in the perfect supercell, with a search for lower electronic states, in our DFT code (672 atoms): 371 s on 16 vCPUs (AMD EPYC).", "r²SCAN relaxation of the defect in the perfect supercell, with a search for lower electronic states, in our DFT code, 13 runs (673 atoms): 23 to 114 s each on one H100.", "HSE06 single point of the defect in the perfect supercell, with a search for lower electronic states, in our DFT code, 3 runs (673 atoms): 40 to 51 s each on one H100.", "HSE06 single point of the host alone in the perfect supercell, with a search for lower electronic states, in our DFT code (672 atoms): 45 s on one H200.", "dielectric-dependent r²SCAN hybrid single point of the defect in the perfect supercell, with a search for lower electronic states, in our DFT code (673 atoms): 54 s on one H100.", "dielectric-dependent r²SCAN hybrid single point of the host alone in the perfect supercell, with a search for lower electronic states, in our DFT code (672 atoms): 54 s on one H200."]}